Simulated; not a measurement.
{"formula": "Ba2UTe4", "space_group": "Pbam", "property": "magnetic ordering temperature, exchange couplings and magnons", "method": {"name": "r²SCAN+rVV10 fit to collinear orders' energies, with a classical Monte Carlo", "program": "The DFT code and UppASD 6.0.2", "known_error": "Our tests had too few crystals with such spins to give its error."}, "notes": ["The couplings are from the energies of collinear orders, with the relaxed crystal held. 13 runs were made, in cells of up to 28 atoms. The k-meshes have 18 to 36 points.", "The Curie–Weiss temperature is much rougher than an ordering temperature, and can have the wrong sign where couplings compete.", "With the same couplings, quantum spins S would have mean-field and Curie–Weiss temperatures (S + 1)/S times as large as these classical ones.", "The remaining notes are on the crystal's structure and ground state.", "A partly filled 5f shell has several states in r²SCAN, and a calculation can end in one that is up to 0.1 eV per atom above the lowest, with another gap and another ranking of the magnetic orders.", "The ground state's moments on uranium are the spins alone, without the orbital moments that spin–orbit coupling brings. The real moments on uranium, and their order, may be quite different, or they may vanish.", "r²SCAN+rVV10 can choose the wrong magnetic order, or give one to a crystal that really has none."], "caution": "Some of these results are doubtful; see the notes after them.", "structure": {"cell": {"a": 8.6, "b": 13.606, "c": 4.806}, "sites": [["Ba", "4g", 0.0882, 0.3199, 0], ["U", "2b", 0, 0, 0.5], ["Te", "4g", 0.2225, 0.0532, 0], ["Te", "4h", 0.1302, 0.7954, 0.5]], "relaxed_in": "r²SCAN+rVV10", "starting_structure": "a calculated one from the Alexandria database"}, "values": {"neel_temperature_K": null}, "ground_state": {"method": "r²SCAN+rVV10", "program": "dft", "energy_above_hull_meV_per_atom": 37, "magnetic_order": "antiferromagnetic"}, "notes_on_the_results": {"notes": ["Those differ slightly, which adds to the error of any difference between the runs, and can by itself fail a check.", "The fit is too poor for any of the figures below to be given as a value. Such a misfit comes from couplings of more than two spins, from orbitals that are filled differently in different orders, or from longer couplings than could be fitted.", "They are fitted to E = −Σ J e·e over pairs of unit vectors, so a positive J favours parallel spins. There are 4 couplings, out to 9.4 Å, which take in those of longer bonds. Of the couplings, 3 are too small to tell from none, and taken as none. The fit misses the energies by 31 meV per spin, where those energies span 110 meV per spin. The spins are U 2.0 μB, by the orders' net moments. Spin–orbit coupling is left out, and the functional describes the f moments of U badly, so what follows may be far from the truth.", "The chief couplings in meV, each with the first atom's number of such neighbours: U–U −20.7 (2 at 8.60 Å).", "All of one atom's couplings add up to: U −41.5 meV.", "Cooled in UppASD, the model ends in a spiral or canted state, 41 meV per spin below this order. In that state the U–U pairs at 8.60 Å that are parallel in this order have a mean cosine of −1.00. The gain is under twice what the fit misses its own energies by, so it doesn't show which state is really lower.", "In a classical Monte Carlo (UppASD) it is disordered even at a twenty-fifth of the 160 K of mean field, so no ordering temperature or magnons are given. Its couplings of over a twentieth of the strongest join the spins only into chains. The Curie–Weiss temperature is −160 K for these classical spins.", "The remaining notes are on the crystal's structure and ground state.", "In r²SCAN+rVV10, a gap as narrow as this crystal's is often half the real one, or less."]}, "run_times": {"this_property": ["r²SCAN+rVV10 single point, 9 runs (spin-polarised): from 87 s (14 atoms, 36 k-points) to 7.7 min (28 atoms, 18 k-points) on 16 vCPUs (Intel Xeon), summing to 34 min.", "r²SCAN+rVV10 single point, 4 runs (28 atoms, spin-polarised): from 37 s to 2.5 min (both of those: 24 k-points) on 16 vCPUs (Intel Xeon), summing to 5.0 min.", "UppASD, classical Heisenberg Monte Carlo temperature scan with the model's ground state (2 spins and 2 couplings per cell, supercells of some thousands of spins): 21 s on 16 vCPUs (AMD EPYC).", "Together these used 10 vCPU-hours."]}}